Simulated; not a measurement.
{"formula": "TlCdMnCl5", "space_group": "C2/c", "property": "band gap", "method": {"name": "HSE06, without phonons or spin–orbit coupling, but for the values that name the coupling", "program": "dft", "known_error": "In our tests on 44 magnetic insulators of 3d metals, HSE06 missed the measured gap, mostly an edge of absorption, by 0.7 eV on average, and was usually too wide."}, "notes": ["Whether the gap is direct is judged in the zone of the magnetic cell, which is twice as large as the crystal's primitive cell and folds its bands.", "Excitations within a partly filled d shell can absorb light far below this gap.", "That is with the moments along c, and is only an estimate, since a magnet's band edges may be other states in the two methods.", "The remaining notes are on the crystal's structure and ground state.", "r²SCAN+U+rVV10 can choose the wrong magnetic order, or give one to a crystal that really has none."], "values": {"band_gap_eV": 4.6, "gap_type": "indirect", "least_direct_gap_eV": 4.68, "band_gap_with_spin_orbit_eV": 4.59, "sizes_of_the_largest_moments_within_atomic_spheres_μB": {"Mn": 4.34}}, "structure": {"cell": {"a": 8.628, "b": 11.829, "c": 9.249, "beta": 110.88}, "sites": [["Tl", "4e", 0, 0.3471, 0.25], ["Cd", "4a", 0, 0, 0], ["Mn", "4e", 0, 0.6816, 0.25], ["Cl", "4e", 0, 0.0841, 0.25], ["Cl", "8f", 0.1198, 0.2035, 0.6088], ["Cl", "8f", 0.1866, 0.4295, 0.9525]], "relaxed_in": "r²SCAN+U+rVV10 (U = 1.7 eV on Mn)", "starting_structure": "a calculated one from the Alexandria database"}, "ground_state": {"method": "r²SCAN+U+rVV10", "program": "dft", "energy_above_hull_meV_per_atom": 61, "band_gap_eV": 3.89, "band_gap_with_spin_orbit_eV": 3.88, "magnetic_order": "antiferromagnetic"}, "notes_on_the_results": {"notes": ["The gap with spin–orbit coupling is HSE06's, less the 0.01 eV that the coupling takes from the gap in r²SCAN+U+rVV10 on this structure."]}, "run_times": {"this_property": ["HSE06 single point with band energies (32 atoms, 8 k-points, bands at 4 k-points, spin-polarised): 97 s on 32 vCPUs (Intel Xeon)."]}}